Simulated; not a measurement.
{"formula": "LuFePoO6", "space_group": "P-31c", "property": "electric field gradients and quadrupole couplings", "method": {"name": "r²SCAN+U (U = 2.5 eV on Fe)", "program": "dft", "known_error": "In our tests on 74 crystals, none a known magnet or with a U, 83 quadrupole couplings lay typically 10% from the measured ones, but small ones can be far off, and in four salts with nearly degenerate d orbitals Fe's Mössbauer splittings were mostly 1.6 to 3 times too large."}, "notes": ["The gradients are for atoms at rest. Vzz is the tensor's principal value of largest size. A coupling is the size of eQVzz/h, for the isotope's tabulated quadrupole moment Q (Stone, IAEA, INDC(NDS)-0833, 2021).", "Spin–orbit coupling is left out, which can move the gradients at and beside Lu and Po. In our tests it moved some heavy elements' by next to nothing, and Bi's in Bi₂Se₃ by over half.", "We haven't compared a gradient at Po with measurement, so the known error doesn't cover it.", "The gradients are those of the magnetic state, whose order, uneven filling of the orbitals or slight distortion can give a site a gradient or an asymmetry that the structure's symmetry forbids. Where it makes a site's atoms differ, the largest is given. An NQR line leaves out the hyperfine field of that order, which would split it.", "The remaining notes are on the crystal's structure and ground state.", "Nearly all the compounds of Po from which the hull is built are copies of like elements' compounds, so a missing competing phase is likelier than usual.", "In our tests on oxides, the gap in r²SCAN with a U missed measured ones by 0.5 eV on average, and was about as often too wide as too narrow.", "r²SCAN+U can choose the wrong magnetic order, or give one to a crystal that really has none."], "values": {"sites": {"Lu": {"Vzz_1e21_V_per_m2": -1.66, "asymmetry": 0.01, "isotope": "175Lu", "quadrupole_coupling_size_MHz": 140, "highest_NQR_line_MHz": 30.0}, "Fe": {"Vzz_1e21_V_per_m2": 1.92, "asymmetry": 0.0}, "Po": {"Vzz_1e21_V_per_m2": 7.1, "asymmetry": 0.0}, "O": {"Vzz_1e21_V_per_m2": 10.7, "asymmetry": 0.64, "Vzz_axis": "towards a neighbouring Po", "isotope": "17O", "quadrupole_coupling_size_MHz": 6.65, "highest_NQR_line_MHz": 1.87}}}, "structure": {"cell": {"a": 5.266, "c": 9.554}, "sites": [["Lu", "2b", 0, 0, 0], ["Fe", "2c", "1/3", "2/3", 0.25], ["Po", "2d", "2/3", "1/3", 0.25], ["O", "12i", -0.0021, 0.3506, 0.6342]], "relaxed_in": "r²SCAN+U (U = 2.5 eV on Fe)", "starting_structure": "a guess, made by putting other elements into another crystal's structure, with its cell estimated from like compounds, by learned potentials and a fit to DFT's volumes"}, "ground_state": {"method": "r²SCAN+U", "program": "dft", "energy_above_hull_meV_per_atom": 70, "magnetic_order": "antiferromagnetic"}, "notes_on_the_results": {"notes": ["By Löwdin's projections, O's p orbital along the axis of Vzz holds 1.49 electrons, and the two across it 1.78 each on average. These counts move charge from anions to cations, so they compare only between sites with like neighbours, and to about 0.03 electron. In our tests such counts followed large changes of a gradient, but not always those of about 10%."]}, "run_times": {"this_property": ["r²SCAN+U single point with electric field gradients (36 atoms, 96 k-points, spin-polarised): 48 s on 16 vCPUs (Intel Xeon).", "r²SCAN+U single point (36 atoms, 96 k-points, spin-polarised): 61 s on 16 vCPUs (Intel Xeon).", "Together these used 29 vCPU-minutes."]}}